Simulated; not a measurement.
{"formula": "NaGaTeO5", "space_group": "C2/c", "property": "band gap", "method": {"name": "HSE06, without phonons or spin–orbit coupling, but for the values that name the coupling", "program": "dft", "known_error": "In our tests on 31 oxides and halides of Zn, Cd, Ga, In, Ge, Sn or Sb, HSE06's gap was nearly always narrower than the measured one, by 0.55 eV on average."}, "notes": ["The change that spin–orbit coupling makes to the gap is from HSE06 made self-consistent with it."], "values": {"band_gap_eV": 3.7, "gap_type": "direct", "valence_top_at": "Γ", "conduction_bottom_at": "Γ", "least_direct_gap_eV": 3.7, "band_gap_with_spin_orbit_eV": 3.71, "least_direct_gap_with_spin_orbit_eV": 3.71}, "structure": {"cell": {"a": 6.675, "b": 8.992, "c": 7.277, "beta": 114.9}, "sites": [["Na", "4e", 0, 0.3353, 0.25], ["Ga", "4e", 0, 0.6908, 0.25], ["Te", "4a", 0, 0, 0], ["O", "4e", 0, 0.0766, 0.25], ["O", "8f", 0.1095, 0.1922, 0.6075], ["O", "8f", 0.2019, 0.4397, 0.9243]], "relaxed_in": "r²SCAN", "starting_structure": "a calculated one from the Alexandria database"}, "ground_state": {"method": "r²SCAN", "program": "dft", "energy_above_hull_meV_per_atom": 0, "band_gap_eV": 2.58, "band_gap_with_spin_orbit_eV": 2.59, "magnetic_order": "none"}, "run_times": {"this_property": ["HSE06 single point with band energies (16 atoms, 48 k-points, bands at 2 k-points): 14 s on 16 vCPUs (AMD EPYC).", "HSE06 single point (16 atoms, 3×3×3 k-mesh): 10 s on 16 vCPUs (AMD EPYC).", "HSE06+SOC single point (16 atoms, 3×3×3 k-mesh): 81 s on 16 vCPUs (Intel Xeon).", "Together these used 28 vCPU-minutes."]}}